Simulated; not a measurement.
{"formula": "KBr", "space_group": "Fm-3m", "property": "the elastic constants, and the bulk, shear and Young's moduli", "method": {"name": "small strains, starting from the crystal as relaxed in PBEsol", "program": "our DFT code", "run_in": "PBEsol", "as_run": ["Our DFT code strained the relaxed crystal, in PBEsol."], "in_general": "The cell is strained slightly along each independent direction, its atoms are relaxed, and the elastic constants are read from the stresses, in the ground state's own method and magnetic order. The moduli are Hill's means for a dense polycrystal at 0 K. They say how a perfect crystal gives at first, and nothing of when it yields or breaks. Our DFT code, VASP or ABINIT gives the forces and stresses, and our own scripts fit the constants to them. Outside our DFT code they also relax the atoms, and they correct VASP's stress for its cutoff."}, "notes": ["Our DFT code strained the relaxed crystal, in PBEsol."], "caution": "Some of these results are doubtful; see the notes after them.", "structure": {"cell": {"a": 6.551}, "sites": [["K", "4a", 0, 0, 0], ["Br", "4b", 0.5, 0.5, 0.5]], "relaxed_in": "PBEsol", "starting_structure": "a measured one from the Crystallography Open Database"}, "values": {"bulk_modulus_in_GPa": 15, "shear_modulus_in_GPa": 8, "Young's_modulus_in_GPa": 21}, "notes_on_the_results": {"notes": ["Elastic constants in GPa (atoms relaxed under strains of about 1%): C₁₁ = 36.7, C₁₂ = 4.8, C₄₄ = 5.0.", "A polycrystal, by Hill's mean: bulk modulus 15.4 GPa, shear modulus 8.2 GPa, Young's modulus 20.8 GPa, Poisson's ratio 0.27. The crystal is so anisotropic that the mean is only a rough guide, since Reuss's and Voigt's bounds put the shear modulus between 6.9 and 9.4 GPa."]}, "run_times": {"this_calculation": ["Our DFT code, PBEsol relaxation in a fixed cell for the elastic constants, 2 runs (2 atoms, 7×7×7 k-mesh, 1 step): 1 s each on 4 vCPUs (Intel Xeon)."]}}